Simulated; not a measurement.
{"material": "amorphous Al₃₄Sn₃₂In₂₀Ga₁₄ oxide", "nominal_atomic_percent": {"Al": 12.78, "Ga": 5.26, "In": 7.52, "O": 62.41, "Sn": 12.03}, "how_its_cells_were_made": "The learned potential PET-MAD-S 1.6 cooled 6 melts of about 100 atoms (starting temperature 3400 to 4000 K) at 75 to 88 K/ps, with its pressure corrected to DFT's, to 45% of their starting temperature, and then to 300 K in a few ps. VASP, in r²SCAN+rVV10 without spin, then relaxed each glass's atoms and volume at 0 K. Springs kept the hot anions from pairing. So fast a quench leaves more disorder than a real glass has, and the composition may really crystallise or unmix.", "cell": "Number 5 of 6. One cell's values scatter about the glass's.", "atoms_in_the_cell": {"Al": 13, "Ga": 5, "In": 8, "O": 63, "Sn": 12}, "structure": {"method": "A learned potential's quench, last relaxed in r²SCAN+rVV10 by our DFT code.", "cubic_cell_side_angstrom": 10.743, "positions_angstrom": {"Al": [[0.74, 9.67, 7.82], [7.9, 2.63, 8.41], [8.93, 8.71, 1.9], [7.86, 3.94, 5.93], [7.47, 5.96, 7.74], [4.63, 1.44, 1.13], [8.56, 0.01, 7.84], [4.99, 7.92, 4.48], [0.14, 5.09, 4.71], [6.8, 8.96, 6.57], [7.81, 8.15, 9.67], [1.51, 1.01, 1.53], [1.38, 5.95, 1.97]], "Ga": [[5.91, 3.22, 3.41], [2.96, 4.82, 4.1], [5.83, 0.03, 8.76], [10.42, 4.56, 7.59], [10.48, 10.54, 3.46]], "In": [[3.11, 0.53, 9.5], [3.35, 0.32, 3.72], [4.52, 7.42, 9.37], [4.54, 3.57, 9.13], [1.52, 2.15, 6.11], [9.78, 6.22, 10.73], [8.31, 5.42, 3.04], [6.71, 4.06, 0.48]], "O": [[5.09, 10.66, 2.47], [8.18, 6.49, 9.31], [5.7, 10.49, 6.69], [8.63, 4.42, 1.04], [1.61, 3.76, 4.81], [7.41, 0.94, 8.87], [3.2, 6.47, 7.94], [9.55, 8.94, 3.76], [0.87, 3.15, 7.85], [6.62, 8.88, 4.66], [1.57, 0.58, 7.98], [9.35, 6.24, 4.72], [5.84, 1.43, 4.4], [0.01, 1.88, 2.3], [10.5, 8.31, 7.05], [5.96, 2.47, 1.7], [7.66, 3.55, 4.12], [4.2, 9.51, 8.65], [0.1, 1.08, 4.96], [7.36, 9.56, 1.97], [8.53, 4.44, 7.66], [0.83, 7.36, 1.07], [10.16, 9.99, 1.58], [5.76, 6.12, 8.3], [10.11, 4.21, 3.18], [8.65, 0.81, 3.51], [0.61, 5.68, 6.39], [3.77, 2.28, 10.51], [6.6, 3.46, 9.31], [4.45, 3.55, 4.48], [9.27, 1.68, 7.5], [3.06, 5.22, 2.2], [6.33, 7.99, 10.58], [9.72, 3.74, 5.65], [10.09, 10.39, 8.79], [8.75, 6.97, 1.81], [0.57, 4.88, 0.81], [1.51, 10.55, 2.96], [4.08, 6.26, 4.78], [1.3, 8.55, 9.15], [5.14, 0.05, 10.69], [3.32, 1.01, 5.75], [6.95, 2.61, 6.71], [4.61, 1.48, 8.17], [7.21, 9.28, 8.44], [9.28, 8.46, 10.62], [6.19, 5.04, 2.42], [1.3, 6.03, 3.72], [3.12, 1.61, 2.09], [2.0, 10.43, 0.32], [9.33, 2.81, 9.83], [6.68, 5.25, 6.1], [5.28, 7.69, 2.73], [2.04, 8.94, 6.75], [8.39, 9.92, 6.25], [0.16, 5.83, 8.92], [0.9, 1.94, 10.72], [7.8, 7.44, 6.75], [4.91, 5.17, 10.64], [3.88, 7.81, 0.58], [4.17, 3.87, 7.1], [3.84, 9.26, 4.6], [5.15, 7.93, 6.4]], "Sn": [[4.66, 6.16, 1.6], [9.24, 8.07, 5.53], [1.28, 7.02, 7.71], [0.54, 9.07, 0.18], [5.47, 9.14, 1.2], [3.86, 9.62, 6.59], [6.9, 10.61, 3.68], [10.27, 3.23, 0.89], [10.73, 1.66, 8.91], [4.76, 5.77, 6.61], [5.07, 2.11, 6.22], [9.65, 2.47, 4.06]]}}, "density": {"method": "The volume that VASP's r²SCAN+rVV10 gave after the learned potential's quench.", "known_error": "It was 4% from the measured density (root mean square) in 45 oxide glasses and dense films.", "g_per_cm3": 5.42}, "thermal_conductivity": {"method": "Calculated by the harmonic theory of Allen and Feldman, in r²SCAN+rVV10 without spin, by our plane-wave PAW DFT code. That relaxed the cell's atoms again at its volume, to 0.003 eV/Å, and found its force constants by perturbation theory, at 500 eV and Γ. They were interpolated to 4×4×4 wavevectors, with the long-ranged forces of the Born charges. A mode's diffusivity sums its couplings to the others by the heat flux, and we gave that sum's delta function a Gaussian's standard deviation of 1.2 meV, which is four spacings of the lower half of the modes. The modes have Bose–Einstein statistics, and the structure is frozen at every temperature. Anharmonicity, the long free paths of sound waves, any electrons' heat and a film's interfaces are left out.", "known_error": "It usually reads low, and it failed its check on films. For about 55 bulk oxide glasses at room temperature, it gave a median 0.8 of the measured value, and 0.65 to 1.1 for eight in ten. About a quarter of those were measured as diffusivities, which we multiplied by our own heat capacities. For 19 oxide and nitride films the median was 0.8 too, but that range was 0.5 to 1.6, and it predicted the changes between one laboratory's films no better than assuming none. In–Zn and In–Ga–Zn oxides read 0.45 to 0.75, and no oxide of Hf or Zr could be checked. Other temperatures are nearly unchecked, and the cold values can be much lower still, as Si₃N₄'s was at 100 K.", "at_300_k_w_per_m_k": 0.792, "along_x_y_and_z_at_300_k_w_per_m_k": [0.713, 0.835, 0.829], "by_temperature_w_per_m_k": {"100 K": 0.379, "150 K": 0.531, "200 K": 0.646, "250 K": 0.731, "300 K": 0.792, "400 K": 0.87, "500 K": 0.913, "600 K": 0.939}}, "dielectric_response": {"method": "Perturbation theory in r²SCAN+rVV10 by our DFT code, on a shifted 2×2×2 mesh, with the ions' part from the harmonic modes at Γ. One soft mode can dominate that part in a cell.", "known_error": "These weren't themselves checked against measurements. In 356 oxide cells both constants were a median 2% above those of a method in VASP, whose static constant erred by about 25% against measured oxides. That one was 1.6 to 1.8 times too high for five of nine films with much La or Zr, and only 0.4 to 0.6 of the four highest measured constants, those of Nb₂O₅, SrTa₂O₆, LaLuO₃ and a bismuth borate.", "electronic_dielectric_constant": 3.67, "static_dielectric_constant": 11.7, "mean_born_charges_e": {"Al": 2.9, "Ga": 3.08, "In": 3.21, "O": -2.0, "Sn": 3.94}}, "run_times": ["r²SCAN+rVV10 relaxation, perturbation theory with a field and Allen–Feldman sums in our DFT code (101 atoms): 514 s on 16 vCPUs (AMD EPYC)."]}